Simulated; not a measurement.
{"formula": "HfZrO4", "space_group": "P2_1", "property": "point defect", "of": {"defect": "As on O's site", "site": ["O", "2a", 0.428, 0.1387, 0.3662]}, "method": {"name": "DD-RSH-CAM supercell at one k-point, with the atoms relaxed from where r²SCAN left them after a search in PBEsol, and corrected for its size, with r²SCAN's changes of energy in a larger supercell of 192 atoms", "program": "VASP 6.6.1, with our DFT code for the band gap and the permittivities, and pydefect 0.10.1 for the correction", "known_error": "This sort of defect wasn't checked systematically, but donors' levels deeper than 0.1 eV were 0.4 eV from measured ones on average, and anion vacancies' 0.2 eV; those tests had no larger supercell and no relaxation in the hybrid. This method failed a later check on impurities of many sorts, though it would have passed without the cases in Ge. It missed 6 of 24 measured levels, and we allowed at most a fifth. With each missed one put at a band edge, it was off by 19% of the gap on average, and a guess of mid-gap by 28%. That leaves out 82 more, which it hadn't settled or hadn't been run for. Of the 17 in hosts other than Ge it missed 3, and was off by 14%, against that guess's 25%."}, "notes": ["The remaining notes are on the crystal's structure and ground state.", "The gap in r²SCAN is typically 20 to 30% too narrow, by our tests."], "caution": "Some of these results are doubtful; see the notes after them.", "values": {"host_band_gap_eV": 6.74, "stable_charges": [3, 1, -1], "further_charges_may_be_stable": true, "transition_levels": [{"charges": "+3/+1", "above_valence_band_eV": 3.23, "below_conduction_band_eV": 3.51}, {"charges": "+1/-1", "above_valence_band_eV": 3.91, "below_conduction_band_eV": 2.82}]}, "structure": {"cell": {"a": 5.051, "b": 5.078, "c": 5.267, "beta": 90.03}, "sites": [["Hf", "2a", 0.2324, 0, 0.032], ["Zr", "2a", 0.2341, 0.5011, 0.4687], ["O", "2a", 0.0367, 0.2498, 0.7327], ["O", "2a", 0.0386, 0.7501, 0.7709], ["O", "2a", 0.428, 0.1387, 0.3662], ["O", "2a", 0.4338, 0.6433, 0.133]], "relaxed_in": "r²SCAN", "starting_structure": "an ordered model of a disordered alloy, made by putting other elements into a structure from the Materials Project or the Crystallography Open Database and relaxing it with the learned potential PET-OMat"}, "ground_state": {"method": "r²SCAN", "program": "our DFT code", "energy_above_hull_meV_per_atom": 19, "magnetic_order": "none"}, "notes_on_the_results": {"notes": ["Charges from +3 to −1 were calculated, in a supercell of 96 atoms whose images lie 10.5 Å apart. There, at one mean-value k-point, away from Γ, VASP relaxed 103 defect structures with PBEsol, and then, with r²SCAN, the best at each charge that the defect held. A relaxation stops, often at its first step in the second functional, once it is predicted to gain under 4 meV more in the first or 8 meV in the second, and that gain is counted. One that runs out of steps may have up to 50 meV left. The size correction (after Kumagai and Oba) uses a static permittivity of 20 to 26 by axis. Each of three sites of O had its own search through the charges. The numbers here are for the site O3, on which the defect costs least in r²SCAN, to within 0.05 eV, at a charge of 0. Of the four sites that O has, only three were calculated.", "VASP then relaxed the perfect cell and five of the defect's structures in DD-RSH-CAM, on the same lattice. The perfect cell's atoms moved by up to 0.06 Å, which gained 0.19 eV, and the defect's structures were given the same moves beforehand. The valence-band top is the perfect cell's highest level, moved by r²SCAN's step from its k-point to the true top. The gap of 6.74 eV is DD-RSH-CAM's by our DFT code on r²SCAN's structure, plus the 0.06 eV by which relaxing widened it at the cell's k-point. These values leave out spin–orbit coupling, which narrows the ground state's gap by 0.03 eV. DD-RSH-CAM's share of exact exchange falls from 100% at short range to 20% at long range, which is the inverse of the crystal's electronic permittivity, and is half way between at 0.3 Å. Where a band edge is made of d levels whose shell isn't full, DD-RSH-CAM's gap can be far too wide: by 1 to 3 eV in the monoxides from MnO to NiO (Liu et al., 2020, J. Phys.: Condens. Matter 32, 015502). In our tests it is 0.7 eV too wide in TiO₂, whose shell is empty, and in LiCoO₂, whose cobalt has no moment, it is 6.5 eV where HSE06 gives 4.2.", "With r²SCAN, VASP also relaxed the states that are stable or nearly so in a larger supercell, of 192 atoms whose images lie 14.3 Å apart, and corrected them likewise. That changed their energies by +0.07 eV at +3, −0.02 eV at +2, +0.02 eV at +1, 0.00 eV at 0 and 0.00 eV at −1. DD-RSH-CAM wasn't run in that cell, and its energies at those charges are given the same changes.", "As the Fermi level rises through the gap, the defect's charge goes from +3 to +1, then −1. (+3/+1) lies 3.23 eV above the valence-band top and 3.51 eV below the conduction-band bottom. It takes more than one electron at once (negative U), and there the charge +2 lies 0.12 eV higher. (+1/−1) lies 3.91 eV above the valence-band top and 2.82 eV below the conduction-band bottom. It takes more than one electron at once, but there the charge 0 lies 0.00 eV higher, so near that a negative U isn't shown.", "Counting from the valence-band top, the study from r²SCAN's energies, in HSE06's gap of 5.7 eV, has (+3/+1) at 2.51 eV; (+1/0) at 3.12 eV; (0/−1) at 3.28 eV. That puts (+3/+1) 3.20 eV, (+1/0) 2.59 eV and (0/−1) 2.42 eV below HSE06's conduction-band bottom.", "At a charge of −1, it has 3 Zr at 2.41 to 2.82 Å, 1 Hf at 2.48 Å and 6 O at 2.66 to 2.92 Å, where O had 2 Zr at 2.04 to 2.12 Å, 1 Hf at 2.15 Å and 5 O at 2.53 to 3.00 Å, and lies 0.6 Å off the site. At a charge of +1, it has 1 O at 1.87 Å, where O had 2 Zr at 2.04 to 2.12 Å and 1 Hf at 2.15 Å (of which 1 Hf is now 2.56 Å away and 2 Zr are now 2.50 to 2.60 Å away), and lies 0.7 Å off the site. At a charge of +3, it has 2 O at 1.83 to 1.85 Å, where O had 2 Zr at 2.04 to 2.12 Å and 1 Hf at 2.15 Å (of which 1 Hf is now 3.00 Å away and 2 Zr are now 2.47 to 3.04 Å away), and lies 1.3 Å off the site.", "The defect's own relaxation in DD-RSH-CAM gained 0.18 eV at +3, 0.13 eV at +2, 0.13 eV at +1, 0.08 eV at 0 and 0.09 eV at −1.", "The following capture's numbers are only for information, and aren't settled, since one of its two states isn't counted as stable. At a charge of −1 the defect can capture a hole from the valence-band top, which frees 3.91 eV. The atoms then move, by 2.5 amu^½ Å in mass-weighted distance, and give 0.89 eV to phonons, so the emission peaks at 3.02 eV. Of that relaxation, 0.31 eV is the correction for the cell's size, mostly for the ions' polarisation beyond it. The motion and its forces are only those within the cell. By the forces that set off that motion, the phonons' mean energy is 60 meV, and so the Huang–Rhys factor is 15. That makes the band 0.55 eV wide at half its height in the cold, and 0.60 eV at 300 K. The two states' parabolas cross 2.5 eV up, which is the classical barrier to capture without light. Any error in DD-RSH-CAM's gap passes into these energies. This capture is at the level (0/−1), 3.91 eV above the valence-band top and 2.82 eV below the conduction-band bottom. That isn't among the levels above, since the state at a charge of 0 misses being stable by 0.00 eV where it comes nearest. In that state, with one unpaired electron and 49% of the atoms' spin on one As, it has 3 Zr at 2.43 to 2.92 Å, 1 Hf at 2.53 Å and 5 O at 2.60 to 2.83 Å, where O had 2 Zr at 2.04 to 2.12 Å, 1 Hf at 2.15 Å and 4 O at 2.53 to 3.00 Å, and lies 0.5 Å off the site.", "The levels on the other sites are only for information, and are from r²SCAN's energies in the first supercell, counted from HSE06's valence-band top. On O2 it costs 0.45 eV more in mid-gap, and has (+3/+1) at 2.88 eV; (+1/−1) at 3.44 eV. On O1 it costs 0.07 eV more in mid-gap, and has (+3/+1) at 3.07 eV; (+1/−1) at 3.45 eV.", "No charge more positive than +3 was calculated, though it may reach one, so a level may be missing. Only the nearest neighbours are listed, so longer bonds may be left out. An element's sites are numbered in the order in which the structure lists them.", "The functionals r²SCAN, HSE06 and DD-RSH-CAM agree that this defect can turn positive (a donor level) or negative (an acceptor level), but not on its charges: in r²SCAN and HSE06 it is stable at a charge of +3, +1, 0 and −1; in DD-RSH-CAM at +3, +1 and −1. A level counts here however deep it is, and needn't dope the crystal. Further charges may be stable in each. Of the levels that can be compared, (+3/+1) differs most: r²SCAN, HSE06 and DD-RSH-CAM put it 44%, 45% and 48% of the way up their gaps, and differ by 4% of the gap. These results aren't independent: each hybrid starts from r²SCAN's structures and spins and tries no other charge, and r²SCAN takes HSE06's band edges."]}, "run_times": {"this_property": ["Our DFT code, r²SCAN DFPT permittivity and Born charges with their ground state (12 atoms, 90 k-points, further k-points of its own for the field's response): 8 s on 16 vCPUs (AMD EPYC).", "Our DFT code, RPA@r²SCAN dielectric matrix at one q-point with its ground state (12 atoms, 4 k-points, 1,213 empty bands, 150 eV screening cutoff): 12 s on 16 vCPUs (AMD EPYC).", "Our DFT code, DD-RSH-CAM single point (12 atoms, 36 k-points): 28 s on 16 vCPUs (Intel Xeon).", "Our DFT code, DD-RSH-CAM's screened stand-in single point with band energies (12 atoms, 36 k-points, bands at 9 k-points): 82 s on 16 vCPUs (AMD EPYC).", "Our DFT code, r²SCAN single point (12 atoms, 90 k-points): 17 s on 4 vCPUs (Intel Xeon Platinum 8488C).", "Our DFT code, HSE06 single point with band energies (12 atoms, 36 k-points, bands at 9 k-points): 2.0 min on 16 vCPUs (AMD EPYC).", "Our DFT code, r²SCAN single point with band energies (12 atoms, 128 k-points, bands at 4 k-points): 21 s on 4 vCPUs (Intel Xeon).", "Our DFT code, r²SCAN DFPT Γ-point phonons, permittivity and Born charges with their ground state (12 atoms, 90 k-points, further k-points of its own for the field's response): 1.8 min on 4 vCPUs (Intel Xeon 6975P-C).", "pydefect, finite-size charge corrections, 115 runs: 1 to 5 s each on 4 vCPUs, summing to 4.9 min.", "Its runs, timed or not, include those on the perfect crystal, and the semilocal search for the defect's structures."]}}